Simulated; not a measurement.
{"formula": "MoNi14Cu", "space_group": "P4/mmm", "property": "relaxed structure and formation energy", "method": {"name": "r²SCAN", "program": "dft", "known_error": "On magnetic metals in our tests, it missed measured formation enthalpies by 0.08 eV per atom and volumes by 2% on average. Its competing phases and elements may have used any of our builds. Put on one zero, their energies agreed within 0.13 meV per atom in nine of ten, but about one magnetic run in fifty ended in another state."}, "notes": ["A learned potential took the relaxation's first steps, and DFT finished it. No distortion of lower symmetry was looked for, except any that an order of spins or orbitals brings, so the crystal may be unstable against one.", "The hull is built from a list of measured and predicted phases of these elements, in the same method. Most of those were relaxed by a learned potential and then loosely by DFT, which in a few left the potential's cell as it was.", "In our tests the cohesive energies of 22 transition metals missed by 0.4 eV per atom on average, and a compound carries its elements' errors in proportion.", "The states at the Fermi level are averaged over about 0.1 eV.", "A label such as Ni1 counts that element's sites, in the structure's order.", "The formation energy is relative to bcc Mo, ferromagnetic fcc Ni and fcc Cu.", "Our list of phases has no other structure of this formula, so none was compared.", "r²SCAN can give a metal moments that are too large, or that the real one lacks, and can choose the wrong order."], "caution": "Some of these results are doubtful; see the notes after them.", "values": {"formation_energy_eV_per_atom": 0.034, "energy_above_hull_meV_per_atom": 47, "cohesive_energy_eV_per_atom": 4.63, "band_gap_eV": 0.0, "states_at_fermi_level_per_eV_per_atom": 1.1, "unenhanced_sommerfeld_coefficient_mJ_per_K2_per_mol_of_atoms": 2.59, "density_g_per_cm3": 9.39, "volume_Å3_per_atom": 10.84, "magnetic_order": "ferromagnetic", "kind_of_order_is_decided_in_this_method": false, "net_moment_μB_per_formula_unit": 7.43, "dimensions_of_bonding": 3, "is_polar": false, "nearest_neighbours_Å": {"Ni–Ni": 2.46, "Mo–Ni": 2.49, "Ni–Cu": 2.49}, "neighbours": {"Mo": "12 Ni (4 at 2.49 and 8 at 2.51 Å) [cuboctahedron]", "Ni1, Ni2 and Ni3": "12 Ni at 2.46 to 2.49 Å [cuboctahedron]", "Ni4": "2 Mo at 2.49 Å, 2 Cu at 2.49 Å and 8 Ni at 2.51 Å [cuboctahedron]", "Ni5": "10 Ni at 2.46 to 2.51 Å, 1 Cu at 2.50 Å and 1 Mo at 2.51 Å [cuboctahedron]", "Cu": "12 Ni (4 at 2.49 and 8 at 2.50 Å) [cuboctahedron]"}, "shortest_distances_of_other_pairs_Å": {"Mo–Cu": 3.52}, "lowest_mixture_of_other_formulas": [{"formula": "Ni", "share_of_atoms": 0.688}, {"formula": "MoNi3", "space_group": "Pmmn", "share_of_atoms": 0.25, "formation_energy_eV_per_atom": -0.054, "structure_is_from": "the Materials Project"}, {"formula": "Cu", "share_of_atoms": 0.062}], "energy_above_that_mixture_meV_per_atom": 47}, "structure": {"cell": {"a": 4.975, "c": 7.012}, "sites": [["Mo", "1a", 0, 0, 0], ["Ni", "1b", 0, 0, 0.5], ["Ni", "1d", 0.5, 0.5, 0.5], ["Ni", "2e", 0, 0.5, 0.5], ["Ni", "2f", 0, 0.5, 0], ["Ni", "8r", 0.2508, 0.2508, 0.2546], ["Cu", "1c", 0.5, 0.5, 0]], "relaxed_in": "r²SCAN", "before_relaxation": {"source": "a calculated one from the Alexandria database", "space_group": "P4/mmm", "cell": {"a": 5.033, "c": 7.086}, "sites": [["Mo", "1a", 0, 0, 0], ["Ni", "1b", 0, 0, 0.5], ["Ni", "1d", 0.5, 0.5, 0.5], ["Ni", "2e", 0, 0.5, 0.5], ["Ni", "2f", 0, 0.5, 0], ["Ni", "8r", 0.2503, 0.2503, 0.2541], ["Cu", "1c", 0.5, 0.5, 0]]}}, "notes_on_the_results": {"notes": ["The magnetic order is undecided, since the lowest states are too close to rank with confidence."]}, "run_times": {"relaxation_and_ground_state": ["The learned potential PET-OMat, first guess at the structure, which DFT may not use (16 atoms): 9 s on 4 vCPUs (Intel Xeon).", "r²SCAN single point, 15 runs (16 atoms): from 20 s (256 k-points, light settings) to 3.3 min (256 k-points, spin-polarised, light settings) on 4 vCPUs (Intel Xeon), summing to 18 min.", "r²SCAN single point, 36 runs (spin-polarised): from 17 s to 2.5 min (both of those: 16 atoms, 256 k-points, light settings) on 16 vCPUs, summing to 29 min.", "r²SCAN relaxation, 2 runs (spin-polarised, 5 steps): 24 s (16 atoms, 216 k-points) and 2.8 min (32 atoms, 600 k-points) on 16 vCPUs.", "r²SCAN single point, 9 runs (16 atoms, 256 k-points, spin-polarised, light settings): 1.9 to 9.5 min each on 16 vCPUs (Intel Xeon), summing to 46 min.", "r²SCAN single point, 2 runs (16 atoms, 256 k-points, spin-polarised, light settings): 6.8 to 8.0 min each on 32 vCPUs (Intel Xeon).", "r²SCAN single point (16 atoms, 256 k-points, spin-polarised, light settings): 6.4 min on 4 vCPUs (Intel Xeon).", "r²SCAN single point with band energies (16 atoms, 1,200 k-points, bands at 144 k-points, spin-polarised): 65 s on 16 vCPUs (Intel Xeon).", "Together these used 31 vCPU-hours."]}}